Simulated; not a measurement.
{"formula": "CaAlB3O7", "space_group": "Cmme", "property": "quasiparticle band gap", "method": {"name": "G₀W₀ from r²SCAN, without phonons or spin–orbit coupling", "program": "dft", "known_error": "In our tests on 11 crystals to which it gave over 7 eV, G₀W₀ from r²SCAN missed the measured band gap by 0.45 eV on average and by up to 0.9, and was too wide in all five oxides and too narrow in three of four fluorides."}, "notes": ["Excitons absorb light below this gap: by some tens of meV in a covalent semiconductor, by up to several tenths of an eV in an oxide, and by 1 to 4 eV where molecular ions or separate groups, such as NO₂⁻ or VO₄³⁻, hold them.", "The DFT code gives the quasiparticle levels, and our own scripts extrapolate them in plane waves and k-points and interpolate them onto a denser mesh of k-points.", "Coordinates of k are in the reciprocal axes of the conventional cell."], "caution": "Some of these results are doubtful; see the notes after them.", "values": {"band_gap_eV": 8.8, "gap_type": "direct, or nearly so", "valence_top_at": "Γ", "conduction_bottom_at": "Γ", "least_direct_gap_eV": 8.8, "numerical_error_eV": 0.12, "quasiparticle_weight_at_valence_top": 0.82, "quasiparticle_weight_at_conduction_bottom": 0.87, "gap_between_the_same_states_in_r²SCAN_eV": 5.94, "gap_between_the_same_states_with_bare_exchange_eV": 16.4}, "structure": {"cell": {"a": 7.958, "b": 11.718, "c": 4.368}, "sites": [["Ca", "4e", 0.25, 0.25, 0], ["Al", "4c", 0, 0, 0], ["B", "4b", 0.25, 0, 0.5], ["B", "8m", 0, 0.1367, 0.4578], ["O", "4g", 0, 0.25, 0.329], ["O", "8m", 0, 0.1313, 0.7762], ["O", "16o", 0.1465, 0.073, 0.3]], "relaxed_in": "r²SCAN", "starting_structure": "a measured one from the Crystallography Open Database"}, "ground_state": {"method": "r²SCAN", "program": "dft", "energy_above_hull_meV_per_atom": 0, "band_gap_eV": 5.94, "magnetic_order": "none"}, "notes_on_the_results": {"notes": ["Other k-points, in another valley or along a flat band, lie so near an edge in energy that whether the gap is direct is too close to tell. Taken at face value, the valence band is 0.01 eV lower at the zone-boundary point k = (0, 1, 0.5) than at Γ.", "On 36 k-points, with the screening and the empty bands cut off at 100 eV, G₀W₀'s gap is an unconverged 8.18 eV. Extrapolating the mesh, from 16 and 36 points, changes that by 0.00 eV. Extrapolating the basis, by runs with harder PAW files and cutoffs of up to 260 eV on a coarser mesh, and by a remainder that is fitted to higher cutoffs in small cells, changes it by +0.63 eV. The numerical error is about ±0.12 eV, mostly from the basis.", "Leaving out phonons usually makes so wide a gap wider than the real one, but G₀W₀ itself can fall short here, and the two errors then partly cancel: against measured gaps with the phonons' narrowing removed, G₀W₀ from r²SCAN was 0.3 eV too narrow in MgO and 0.9 in LiF."]}, "run_times": {"this_property": ["G₀W₀@r²SCAN quasiparticle energies with their ground state, 5 runs (24 atoms): from 8 s (2 k-points, 526 bands, 100 eV screening cutoff) to 58 s (2 k-points, 2,011 bands, 260 eV screening cutoff) on 4 vCPUs (AMD EPYC), summing to 2.2 min.", "G₀W₀@r²SCAN quasiparticle energies with their ground state (24 atoms, 36 k-points, 526 bands, 100 eV screening cutoff): 15 s on 16 vCPUs (AMD EPYC).", "r²SCAN single point with band energies (24 atoms, 54 k-points, bands at 11 k-points): 10 s on 4 vCPUs (AMD EPYC).", "Together these used 13 vCPU-minutes."]}}